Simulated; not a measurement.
{"series": "A radical breaks one of a surface atom's bonds (the surface: Ge(110), with one F on each top Ge atom; the site: 1; the bond: to *GeF (a chain bond); the atom's end groups: F₂; the atom's bonds to the solid: 2; the atom that the radical attacks: the reacting one; the earlier steps: 1 × F₂)", "what_changes": "the etchant", "about": "These values are gathered from the members' own records, and the series may have further members that aren't given here. A pair of members is compared in the methods that have both. The methods disagree on it if two put it in opposite orders, each by more than any stated margin, and it's otherwise too close to tell if one is within that margin. Signs are counted likewise. A percentage is null where the mean size is within the margin. Agreement between methods doesn't show that they're right.", "quantities": [{"quantity": "the largest rise on the whole way from the reactants to the products, any desorption included, in eV", "methods_and_checks": [{"for": ["Br", "Cl"], "about": "Plane-wave PAW DFT on slabs in the DFT code, with no zero-point terms. A learned potential proposed the structures, r²SCAN+rVV10 converged them, and any other method is a single point on those. For five abstractions of H from silanes and germane by H or Br atoms in the gas, whose measured activation energies are 0.03 to 0.22 eV, r²SCAN+rVV10 and HSE06-D3(BJ) gave no barrier, and CCSD(T) on r²SCAN+rVV10's paths was 67% too low, so all missed our mark. The highest step of one atom's removal didn't predict the measured activation energies of eight whole etches of Si and SiO₂, and missed our mark. Three of those, all by halogens or their atoms, had a stage for which no path to a stable product was found, and the other five were off by 0.8 eV on average (about 80%). RPBE has no dispersion term, so can put a state that dispersion binds, as it does a large adsorbed molecule, far too high. The methods' agreement is therefore also counted without it."}, {"for": ["F", "H"], "about": "Plane-wave PAW DFT on slabs in the DFT code, with no zero-point terms. A learned potential proposed the structures, r²SCAN+rVV10 converged them, and any other method is a single point on those. For five abstractions of H from silanes and germane by H or Br atoms in the gas, whose measured activation energies are 0.03 to 0.22 eV, r²SCAN+rVV10 and HSE06-D3(BJ) gave no barrier, and CCSD(T) on r²SCAN+rVV10's paths was 67% too low, so all missed our mark. The highest step of one atom's removal didn't predict the measured activation energies of eight whole etches of Si and SiO₂, and missed our mark. Three of those, all by halogens or their atoms, had a stage for which no path to a stable product was found, and the other five were off by 0.8 eV on average (about 80%). RPBE has no dispersion term, so can put a state that dispersion binds, as it does a large adsorbed molecule, far too high. The methods' agreement is therefore also counted without it. A value “on a cluster” is a hybrid's on the slab, corrected to the named method on a cluster that is cut from it, and so isn't independent of that hybrid's."}], "members": [{"member": "Br", "note": "No saddle was found. Its own record lists a doubt. Earlier steps pressed their atoms into a tight place, and the value includes the relief of any strain there.", "r²SCAN+rVV10": 0.0}, {"member": "Cl", "note": "No saddle was found. Its own record lists a doubt. Earlier steps pressed their atoms into a tight place, and the value includes the relief of any strain there.", "r²SCAN+rVV10": 0.0}, {"member": "F", "note": "No saddle was found. Its own record lists a doubt. A search for the etchant's first reaction there has a record of its own. Earlier steps pressed their atoms into a tight place, and the value includes the relief of any strain there. Its path was found by leading the etchant in along one line, and a free one may react elsewhere first.", "r²SCAN+rVV10": 0.0}, {"member": "H", "note": "No saddle was found. Its own record lists a doubt. Earlier steps pressed their atoms into a tight place, and the value includes the relief of any strain there.", "r²SCAN+rVV10": 0.0}]}, {"quantity": "the reaction energy, in eV", "methods_and_checks": [{"for": ["Br", "Cl"], "about": "Plane-wave PAW DFT on slabs in the DFT code, with no zero-point terms. A learned potential proposed the structures, r²SCAN+rVV10 converged them, and any other method is a single point on those. For five abstractions of H from silanes and germane by H or Br atoms in the gas, whose measured activation energies are 0.03 to 0.22 eV, r²SCAN+rVV10 and HSE06-D3(BJ) gave no barrier, and CCSD(T) on r²SCAN+rVV10's paths was 67% too low, so all missed our mark. The highest step of one atom's removal didn't predict the measured activation energies of eight whole etches of Si and SiO₂, and missed our mark. Three of those, all by halogens or their atoms, had a stage for which no path to a stable product was found, and the other five were off by 0.8 eV on average (about 80%). RPBE has no dispersion term, so can put a state that dispersion binds, as it does a large adsorbed molecule, far too high. The methods' agreement is therefore also counted without it."}, {"for": ["F", "H"], "about": "Plane-wave PAW DFT on slabs in the DFT code, with no zero-point terms. A learned potential proposed the structures, r²SCAN+rVV10 converged them, and any other method is a single point on those. For five abstractions of H from silanes and germane by H or Br atoms in the gas, whose measured activation energies are 0.03 to 0.22 eV, r²SCAN+rVV10 and HSE06-D3(BJ) gave no barrier, and CCSD(T) on r²SCAN+rVV10's paths was 67% too low, so all missed our mark. The highest step of one atom's removal didn't predict the measured activation energies of eight whole etches of Si and SiO₂, and missed our mark. Three of those, all by halogens or their atoms, had a stage for which no path to a stable product was found, and the other five were off by 0.8 eV on average (about 80%). RPBE has no dispersion term, so can put a state that dispersion binds, as it does a large adsorbed molecule, far too high. The methods' agreement is therefore also counted without it. A value “on a cluster” is a hybrid's on the slab, corrected to the named method on a cluster that is cut from it, and so isn't independent of that hybrid's."}], "members": [{"member": "Br", "note": "Its own record lists a doubt. Earlier steps pressed their atoms into a tight place, and the value includes the relief of any strain there.", "r²SCAN+rVV10": -1.53, "HSE06-D3(BJ)": -1.38, "rev-vdW-DF2": -1.52, "RPBE": -0.85}, {"member": "Cl", "note": "Its own record lists a doubt. Earlier steps pressed their atoms into a tight place, and the value includes the relief of any strain there.", "r²SCAN+rVV10": -1.96, "HSE06-D3(BJ)": -1.8, "rev-vdW-DF2": -1.94, "RPBE": -1.31}, {"member": "F", "note": "Its own record lists a doubt. A search for the etchant's first reaction there has a record of its own. Earlier steps pressed their atoms into a tight place, and the value includes the relief of any strain there. It's to the lowest product found. The path's own is -3.31 eV in r²SCAN+rVV10.", "r²SCAN+rVV10": -3.38, "HSE06-D3(BJ)": -3.08, "rev-vdW-DF2": -3.56, "RPBE": -2.88}, {"member": "H", "note": "Its own record lists a doubt. Earlier steps pressed their atoms into a tight place, and the value includes the relief of any strain there. It's to the lowest product found. The path's own is -1.54 eV in r²SCAN+rVV10.", "r²SCAN+rVV10": -1.61, "HSE06-D3(BJ)": -1.49, "rev-vdW-DF2": -1.76, "RPBE": -1.31}], "agreement": {"margin": 0.03, "all methods but RPBE": {"on_each_member's_sign": {"agree": 4, "disagree": 0}, "on_each_pair's_order": {"agree": 6, "disagree": 0}}, "all methods": {"on_each_member's_sign": {"agree": 4, "disagree": 0}, "on_each_pair's_order": {"agree": 5, "disagree": 0, "too_close_to_tell": 1}}, "HSE06-D3(BJ) against r²SCAN+rVV10": {"on_each_member's_sign": {"agree": 4, "disagree": 0}, "on_each_pair's_order": {"agree": 6, "disagree": 0}, "mean_difference": 0.182, "mean_absolute_difference_as_percent_of_the_mean_size": 8.6, "mean_absolute_difference_in_changes_between_members_as_percent_of_their_mean_size": 9.3}, "rev-vdW-DF2 against r²SCAN+rVV10": {"on_each_member's_sign": {"agree": 4, "disagree": 0}, "on_each_pair's_order": {"agree": 6, "disagree": 0}, "mean_difference": -0.075, "mean_absolute_difference_as_percent_of_the_mean_size": 4.2, "mean_absolute_difference_in_changes_between_members_as_percent_of_their_mean_size": 12.9}, "RPBE against r²SCAN+rVV10": {"on_each_member's_sign": {"agree": 4, "disagree": 0}, "on_each_pair's_order": {"agree": 5, "disagree": 0, "too_close_to_tell": 1}, "mean_difference": 0.532, "mean_absolute_difference_as_percent_of_the_mean_size": 25.1, "mean_absolute_difference_in_changes_between_members_as_percent_of_their_mean_size": 21.9}}}]}